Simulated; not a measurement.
{"pair": "P–W", "atomic_numbers": [15, 74], "series": ["Short-range repulsion between P and another atom", "Short-range repulsion between W and another atom"], "about": "The energy of two neutral atoms as they're pushed together, over that of the separate atoms in the same method. It sets how an ion scatters and slows in plasma etching, sputtering and implantation. Each value is that of the lowest electronic state found with the nuclei at rest. A real collision can be too fast to stay in that state, and can eject electrons, and in a solid the neighbours change the last few eV.", "method": "All-electron calculations in PySCF, spin-unrestricted, with scalar relativity (spin-free X2C), Gaussian nuclei, density fitting and no spin–orbit coupling. The basis is Dyall's uncontracted all-electron triple-zeta one, to which we added even-tempered diffuse functions, and d and f functions in its gaps. It has no counterpoise correction. Of the functionals, r²SCAN is the main one, and only ωB97M-V has a term for dispersion.", "search": "At each distance r²SCAN searched the spins and the numbers of filled σ, π, δ and φ orbitals, in the like double-zeta basis, with real orbitals and the symmetry C2v. It moved one electron at a time, tried the neighbouring distances' configurations and orbitals, and tried opposite spins on the two atoms. The other methods ranked up to twelve of its configurations within 2 eV of its lowest, in that basis. Its own lowest few and each of theirs were then run in the triple-zeta basis, where each method gives its lowest. They all start from r²SCAN's orbitals, so they can miss a state that it puts higher or lacks, as where Hartree–Fock would part the two spins further, or slide into another of the same symmetry. No solution's stability was tested, so one may be a saddle point, and too high. For each free atom, up to eight within 2 eV were run in every method. A d-block atom was also run from every high-spin filling of its s and d orbitals, and of their hybrids. Under about 100 eV, Hartree–Fock then made a like search of its own for the pair, and gives the lower of its two results. MP2 and CCSD(T) weren't run on that search's states.", "correlated_methods": "CCSD(T) is unrestricted MP2 in the triple-zeta basis, plus the difference between CCSD(T) and MP2 in the double-zeta one, without its highest empty orbitals. For the pair it's the lowest over the configurations that are lowest in r²SCAN, ωB97M-V or MP2. A run with an amplitude over 0.6 has broken down, and isn't counted, for the pair or for an atom. CCSD(T) also needs the same Hartree–Fock determinant in both bases. So under 100 eV it isn't given where a jump in the difference between their MP2 correlation energies suggests otherwise, as at about 0.2% of points. MP2 and CCSD(T) correlate the outer 33 of the 89 electrons, and are given only at distances where a gap still lies between those and the rest. In MP2 tests of four heavy pairs that freeze shallow shells, that raised the repulsion by up to 4% at 20 to 110 eV, and by up to 16% at a few eV.", "formulas": "ZBL, Kr–C and Molière aren't calculations of this pair. They're the general screened Coulomb formulas that simulators of sputtering and implantation use, with the last two on Firsov's screening length, as in SDTrimSP's manual (Mutzke et al., report IPP 2019-02).", "numerical_checks": "A sample of 89 pairs was searched again, about twice as widely. Atoms with open d shells are the hardest to search, and there is one such atom in 39 of those pairs, and two in 14. Of the sample's 1845 distances, the second search was over 0.05 eV lower at 5 (at worst by 0.08 eV, for Mg–La at 2.2 Å, or 4% of its energy of 2.11 eV), and the first at 4 (at worst by 0.12 eV, for Br–Zr at 2 Å, or 7.1% of its energy of -1.67 eV). At 24 test geometries of 12 pairs, a much finer grid, exact integrals on the same density, and dropping fewer nearly dependent functions each moved r²SCAN's repulsion by at most 0.004 eV, and at most 0.7%.", "lab_check": "This sort of pair hasn't been checked against measurements, which we have only for pairs of noble gases. Pairs of noble gases missed our check against 26 curves of 14 pairs, which were fitted to the scattering of fast beams between 1954 and 1974, and mostly come from one review (Leonas, Sov. Phys. Usp. 15, 266 (1973)). At the middles of those curves, from 0.4 to 78 eV, r²SCAN's closest approach is off by a mean 5.4% (the mark was 5%, the signed mean is +3.7% and the worst 13%), CCSD(T)'s by 5.4% and the ZBL formula's by 9.7%. In its changes between pairs, of a mean 0.61 Å, r²SCAN is off by 21% (the mark was a third), with the right sign in 219 of the 222 over 0.1 Å.", "doubts": ["All the methods lack spin–orbit coupling, which is strong in W. In rough tests of six pairs with W, Pt, Pb or Bi (smeared r²SCAN without spin, in the double-zeta basis), it raised the repulsion by 8 to 48% at 2 to 5 eV, and moved it by up to 5% near 35 eV, and by at most 0.6% over 200 eV. So the last few eV are probably too low, and the free atom's spin needn't be the real one's.", "Some of these results are doubtful; see the notes after them."], "free_atoms_in_r²SCAN": {"P": {"spin": 3, "highest_filled_level_eV": -6.68}, "W": {"spin": 6, "highest_filled_level_eV": -4.3}}, "energies_eV": [{"distance_Å": 0.25, "r²SCAN": 10303.6, "LDA": 10287.6, "PBE0": 10299.8, "ωB97M-V": 10303.0, "Hartree–Fock": 10305.7, "ZBL": 11135.8, "Kr–C": 10454.2, "Molière": 10581.4}, {"distance_Å": 0.3, "r²SCAN": 6556.9, "LDA": 6543.3, "PBE0": 6554.5, "ωB97M-V": 6556.9, "Hartree–Fock": 6561.6, "ZBL": 7182.9, "Kr–C": 6745.0, "Molière": 7105.0}, {"distance_Å": 0.35, "r²SCAN": 4387.9, "LDA": 4375.8, "PBE0": 4386.1, "ωB97M-V": 4388.1, "Hartree–Fock": 4393.7, "ZBL": 4838.9, "Kr–C": 4534.8, "Molière": 4989.8}, {"distance_Å": 0.4, "r²SCAN": 3048.0, "LDA": 3037.0, "PBE0": 3046.4, "ωB97M-V": 3048.4, "Hartree–Fock": 3054.6, "ZBL": 3372.3, "Kr–C": 3147.0, "Molière": 3615.3}, {"distance_Å": 0.45, "r²SCAN": 2161.9, "LDA": 2152.4, "PBE0": 2160.7, "ωB97M-V": 2162.4, "Hartree–Fock": 2167.9, "MP2": 2164.6, "CCSD(T)": 2165.4, "ZBL": 2415.0, "Kr–C": 2240.4, "Molière": 2678.3}, {"distance_Å": 0.5, "r²SCAN": 1553.7, "LDA": 1545.5, "PBE0": 1552.7, "ωB97M-V": 1553.9, "Hartree–Fock": 1558.7, "MP2": 1554.6, "CCSD(T)": 1555.6, "ZBL": 1768.3, "Kr–C": 1629.1, "Molière": 2017.0}, {"distance_Å": 0.6, "r²SCAN": 848.2, "LDA": 841.8, "PBE0": 847.7, "ωB97M-V": 848.4, "Hartree–Fock": 853.1, "MP2": 847.8, "CCSD(T)": 848.9, "ZBL": 998.7, "Kr–C": 906.5, "Molière": 1184.3}, {"distance_Å": 0.7, "r²SCAN": 499.9, "LDA": 494.4, "PBE0": 499.8, "ωB97M-V": 500.1, "Hartree–Fock": 505.7, "MP2": 499.4, "CCSD(T)": 500.7, "ZBL": 594.4, "Kr–C": 531.7, "Molière": 717.8}, {"distance_Å": 0.8, "r²SCAN": 308.7, "LDA": 303.7, "PBE0": 308.7, "ωB97M-V": 308.9, "Hartree–Fock": 315.4, "MP2": 308.4, "CCSD(T)": 309.7, "ZBL": 367.8, "Kr–C": 324.2, "Molière": 444.8}, {"distance_Å": 0.9, "r²SCAN": 192.8, "LDA": 188.4, "PBE0": 192.9, "ωB97M-V": 192.9, "Hartree–Fock": 199.7, "MP2": 192.4, "CCSD(T)": 193.7, "ZBL": 234.5, "Kr–C": 203.5, "Molière": 280.1}, {"distance_Å": 1.0, "r²SCAN": 121.0, "LDA": 117.0, "PBE0": 121.0, "ωB97M-V": 120.9, "Hartree–Fock": 127.4, "MP2": 120.2, "CCSD(T)": 121.6, "ZBL": 153.3, "Kr–C": 130.5, "Molière": 178.6}, {"distance_Å": 1.1, "r²SCAN": 76.51, "LDA": 73.16, "PBE0": 76.65, "ωB97M-V": 76.39, "Hartree–Fock": 82.57, "MP2": 75.99, "CCSD(T)": 76.93, "ZBL": 102.4, "Kr–C": 85.1, "Molière": 115.1}, {"distance_Å": 1.2, "r²SCAN": 48.93, "LDA": 45.91, "PBE0": 48.92, "ωB97M-V": 48.56, "Hartree–Fock": 53.7, "MP2": 48.27, "CCSD(T)": 49.08, "ZBL": 69.73, "Kr–C": 56.2, "Molière": 74.73}, {"distance_Å": 1.3, "r²SCAN": 30.48, "LDA": 27.76, "PBE0": 30.52, "ωB97M-V": 30.15, "Hartree–Fock": 35.18, "MP2": 29.96, "CCSD(T)": 30.63, "ZBL": 48.29, "Kr–C": 37.48, "Molière": 48.88}, {"distance_Å": 1.4, "r²SCAN": 18.26, "LDA": 15.97, "PBE0": 18.33, "ωB97M-V": 18.05, "Hartree–Fock": 22.89, "MP2": 17.79, "CCSD(T)": 18.56, "ZBL": 33.97, "Kr–C": 25.19, "Molière": 32.17}, {"distance_Å": 1.5, "r²SCAN": 9.688, "LDA": 7.638, "PBE0": 9.813, "ωB97M-V": 9.674, "Hartree–Fock": 14.3, "MP2": 9.264, "CCSD(T)": 9.977, "ZBL": 24.24, "Kr–C": 17.04, "Molière": 21.27}, {"distance_Å": 1.6, "r²SCAN": 4.021, "LDA": 2.105, "PBE0": 4.153, "ωB97M-V": 4.002, "Hartree–Fock": 8.559, "MP2": 3.538, "CCSD(T)": 4.215, "ZBL": 17.53, "Kr–C": 11.59, "Molière": 14.13}, {"distance_Å": 1.8, "r²SCAN": -1.918, "LDA": -3.65, "PBE0": -1.778, "ωB97M-V": -1.803, "Hartree–Fock": 2.367, "MP2": -2.141, "CCSD(T)": -1.787, "ZBL": 9.496, "Kr–C": 5.432, "Molière": 6.308}, {"distance_Å": 2.0, "r²SCAN": -3.845, "LDA": -5.459, "PBE0": -3.691, "ωB97M-V": -3.64, "Hartree–Fock": -0.041, "MP2": -3.413, "CCSD(T)": -3.716, "ZBL": 5.35, "Kr–C": 2.58, "Molière": 2.851}], "closest_approach": {"about": "The turning point of a head-on collision with that energy in the centre-of-mass frame, by interpolating each method's energies.", "values": [{"energy_eV": 1, "distance_Å": {"r²SCAN": 1.677, "LDA": 1.627, "PBE0": 1.681, "ωB97M-V": 1.678, "Hartree–Fock": 1.865, "MP2": 1.663, "CCSD(T)": 1.682, "ZBL": 2.648, "Kr–C": 2.259, "Molière": 2.268}, "formulas'_errors_in_%_of_r²SCAN's_distance": {"ZBL": 57.9, "Kr–C": 34.7, "Molière": 35.2}, "of_the_methods_but_Hartree–Fock": {"spread_in_%_of_r²SCAN's_distance": 3.3, "against_ZBL": "all stop the atoms closer together"}}, {"energy_eV": 3, "distance_Å": {"r²SCAN": 1.624, "LDA": 1.58, "PBE0": 1.627, "ωB97M-V": 1.624, "Hartree–Fock": 1.773, "MP2": 1.612, "CCSD(T)": 1.628, "ZBL": 2.214, "Kr–C": 1.959, "Molière": 1.987}, "formulas'_errors_in_%_of_r²SCAN's_distance": {"ZBL": 36.3, "Kr–C": 20.7, "Molière": 22.4}, "of_the_methods_but_Hartree–Fock": {"spread_in_%_of_r²SCAN's_distance": 2.9, "against_ZBL": "all stop the atoms closer together"}}, {"energy_eV": 10, "distance_Å": {"r²SCAN": 1.496, "LDA": 1.467, "PBE0": 1.497, "ωB97M-V": 1.495, "Hartree–Fock": 1.571, "MP2": 1.49, "CCSD(T)": 1.5, "ZBL": 1.783, "Kr–C": 1.639, "Molière": 1.685}, "formulas'_errors_in_%_of_r²SCAN's_distance": {"ZBL": 19.2, "Kr–C": 9.6, "Molière": 12.7}, "of_the_methods_but_Hartree–Fock": {"spread_in_%_of_r²SCAN's_distance": 2.2, "against_ZBL": "all stop the atoms closer together"}}, {"energy_eV": 30, "distance_Å": {"r²SCAN": 1.303, "LDA": 1.285, "PBE0": 1.304, "ωB97M-V": 1.301, "Hartree–Fock": 1.338, "MP2": 1.3, "CCSD(T)": 1.304, "ZBL": 1.436, "Kr–C": 1.356, "Molière": 1.417}, "formulas'_errors_in_%_of_r²SCAN's_distance": {"ZBL": 10.2, "Kr–C": 4.0, "Molière": 8.7}, "of_the_methods_but_Hartree–Fock": {"spread_in_%_of_r²SCAN's_distance": 1.5, "against_ZBL": "all stop the atoms closer together"}}, {"energy_eV": 100, "distance_Å": {"r²SCAN": 1.041, "LDA": 1.033, "PBE0": 1.042, "ωB97M-V": 1.041, "Hartree–Fock": 1.056, "MP2": 1.04, "CCSD(T)": 1.042, "ZBL": 1.106, "Kr–C": 1.062, "Molière": 1.132}, "formulas'_errors_in_%_of_r²SCAN's_distance": {"ZBL": 6.2, "Kr–C": 2.0, "Molière": 8.7}, "of_the_methods_but_Hartree–Fock": {"spread_in_%_of_r²SCAN's_distance": 0.9, "against_ZBL": "all stop the atoms closer together"}}, {"energy_eV": 300, "distance_Å": {"r²SCAN": 0.806, "LDA": 0.803, "PBE0": 0.806, "ωB97M-V": 0.806, "Hartree–Fock": 0.811, "MP2": 0.806, "CCSD(T)": 0.807, "ZBL": 0.845, "Kr–C": 0.816, "Molière": 0.885}, "formulas'_errors_in_%_of_r²SCAN's_distance": {"ZBL": 4.8, "Kr–C": 1.3, "Molière": 9.8}, "of_the_methods_but_Hartree–Fock": {"spread_in_%_of_r²SCAN's_distance": 0.5, "against_ZBL": "all stop the atoms closer together"}}, {"energy_eV": 1000, "distance_Å": {"r²SCAN": 0.571, "LDA": 0.57, "PBE0": 0.571, "ωB97M-V": 0.571, "Hartree–Fock": 0.572, "MP2": 0.571, "CCSD(T)": 0.572, "ZBL": 0.6, "Kr–C": 0.583, "Molière": 0.633}, "formulas'_errors_in_%_of_r²SCAN's_distance": {"ZBL": 5.0, "Kr–C": 2.0, "Molière": 10.8}, "of_the_methods_but_Hartree–Fock": {"spread_in_%_of_r²SCAN's_distance": 0.2, "against_ZBL": "all stop the atoms closer together"}}, {"energy_eV": 3000, "distance_Å": {"r²SCAN": 0.4023, "LDA": 0.4017, "PBE0": 0.4022, "ωB97M-V": 0.4023, "Hartree–Fock": 0.4026, "ZBL": 0.4171, "Kr–C": 0.4068, "Molière": 0.4307}, "formulas'_errors_in_%_of_r²SCAN's_distance": {"ZBL": 3.7, "Kr–C": 1.1, "Molière": 7.1}, "of_the_methods_but_Hartree–Fock": {"spread_in_%_of_r²SCAN's_distance": 0.1, "against_ZBL": "all stop the atoms closer together"}}]}, "momentum_transfer_cross_section": {"about": "The classical scattering integral of 1 − cos θ over the impact area, at that energy in the centre-of-mass frame, by our own quadrature. A calculated curve counts only where it's positive, so the pair's attraction is left out. The nuclear stopping is the energy that the moving atom loses to one at rest, integrated over the impact area, and so is that area times half its loss in a head-on collision. It's for the elements' mean masses, and leaves out electronic stopping.", "values": [{"energy_eV": 100, "area_Å²": {"r²SCAN": 3.99, "LDA": 3.92, "PBE0": 3.99, "ωB97M-V": 3.98, "Hartree–Fock": 4.1, "MP2": 3.98, "CCSD(T)": 4.0, "ZBL": 4.5, "Kr–C": 4.12, "Molière": 4.62}, "formulas'_errors_in_%_of_r²SCAN's_area": {"ZBL": 12.8, "Kr–C": 3.3, "Molière": 15.8}, "nuclear_stopping": {"P on W": {"energy_in_the_laboratory_eV": 117, "eV_Å²": {"r²SCAN": 115.0, "ZBL": 130.0}}, "W on P": {"energy_in_the_laboratory_eV": 694, "eV_Å²": {"r²SCAN": 683.0, "ZBL": 771.0}}}}, {"energy_eV": 300, "area_Å²": {"r²SCAN": 2.47, "LDA": 2.44, "PBE0": 2.47, "ωB97M-V": 2.47, "Hartree–Fock": 2.5, "MP2": 2.46, "CCSD(T)": 2.47, "ZBL": 2.7, "Kr–C": 2.51, "Molière": 2.92}, "formulas'_errors_in_%_of_r²SCAN's_area": {"ZBL": 9.3, "Kr–C": 1.9, "Molière": 18.4}, "nuclear_stopping": {"P on W": {"energy_in_the_laboratory_eV": 351, "eV_Å²": {"r²SCAN": 213.0, "ZBL": 233.0}}, "W on P": {"energy_in_the_laboratory_eV": 2081, "eV_Å²": {"r²SCAN": 1270.0, "ZBL": 1380.0}}}}, {"energy_eV": 1000, "area_Å²": {"r²SCAN": 1.29, "LDA": 1.28, "PBE0": 1.29, "ωB97M-V": 1.29, "Hartree–Fock": 1.3, "MP2": 1.29, "CCSD(T)": 1.29, "ZBL": 1.42, "Kr–C": 1.33, "Molière": 1.58}, "formulas'_errors_in_%_of_r²SCAN's_area": {"ZBL": 9.7, "Kr–C": 3.2, "Molière": 22.5}, "nuclear_stopping": {"P on W": {"energy_in_the_laboratory_eV": 1168, "eV_Å²": {"r²SCAN": 372.0, "ZBL": 408.0}}, "W on P": {"energy_in_the_laboratory_eV": 6935, "eV_Å²": {"r²SCAN": 2210.0, "ZBL": 2420.0}}}}, {"energy_eV": 3000, "area_Å²": {"r²SCAN": 0.661, "LDA": 0.659, "PBE0": 0.661, "ωB97M-V": 0.661, "Hartree–Fock": 0.662, "ZBL": 0.716, "Kr–C": 0.679, "Molière": 0.786}, "formulas'_errors_in_%_of_r²SCAN's_area": {"ZBL": 8.3, "Kr–C": 2.8, "Molière": 19.0}, "nuclear_stopping": {"P on W": {"energy_in_the_laboratory_eV": 3505, "eV_Å²": {"r²SCAN": 572.0, "ZBL": 620.0}}, "W on P": {"energy_in_the_laboratory_eV": 20806, "eV_Å²": {"r²SCAN": 3390.0, "ZBL": 3680.0}}}}]}, "electronic_states": {"about": "In r²SCAN. The screening is the energy as a share of the bare nuclei's repulsion. The spin is the excess of electrons with one spin over those with the other, or 2S. Where S² is well over S(S + 1), the determinant mixes several spin states, and its spin needn't be the true ground state's. Other methods' spins are given where their lowest configuration's differs. A dipole is positive if the second atom's end is. The next configuration's energy is over the lowest's, and is given only where one that was run lies within 1 eV. It has to differ in its numbers of σ, π, δ or φ electrons, or of doubly filled orbitals.", "values": [{"distance_Å": 0.25, "screening": 0.161, "electrons": "33 σ, 36 π, 16 δ, 4 φ", "spin": 1, "S²": 0.75, "highest_filled_level_eV": -5.35, "dipole_D": 1.47, "starts_tried": 6}, {"distance_Å": 0.3, "screening": 0.123, "electrons": "33 σ, 36 π, 16 δ, 4 φ", "spin": 1, "S²": 0.75, "highest_filled_level_eV": -3.68, "dipole_D": -0.07, "starts_tried": 6}, {"distance_Å": 0.35, "screening": 0.0961, "electrons": "32 σ, 37 π, 16 δ, 4 φ", "spin": 1, "S²": 0.76, "highest_filled_level_eV": -3.02, "dipole_D": -1.33, "next_configuration_eV": 0.29, "starts_tried": 7}, {"distance_Å": 0.4, "screening": 0.0763, "electrons": "33 σ, 36 π, 16 δ, 4 φ", "spin": 1, "S²": 0.76, "highest_filled_level_eV": -3.25, "dipole_D": -2.15, "next_configuration_eV": 1.0, "starts_tried": 8}, {"distance_Å": 0.45, "screening": 0.0609, "electrons": "33 σ, 36 π, 16 δ, 4 φ", "spin": 1, "S²": 0.75, "highest_filled_level_eV": -4.31, "dipole_D": 0.47, "starts_tried": 8}, {"distance_Å": 0.5, "screening": 0.0486, "electrons": "33 σ, 36 π, 16 δ, 4 φ", "spin": 1, "S²": 0.75, "highest_filled_level_eV": -4.31, "dipole_D": 0.83, "starts_tried": 6}, {"distance_Å": 0.6, "screening": 0.0318, "electrons": "33 σ, 36 π, 16 δ, 4 φ", "spin": 1, "S²": 0.76, "highest_filled_level_eV": -4.19, "dipole_D": 0.63, "starts_tried": 6}, {"distance_Å": 0.7, "screening": 0.0219, "electrons": "33 σ, 36 π, 16 δ, 4 φ", "spin": 1, "S²": 0.76, "highest_filled_level_eV": -4.1, "dipole_D": 0.21, "starts_tried": 6}, {"distance_Å": 0.8, "screening": 0.0154, "electrons": "33 σ, 36 π, 16 δ, 4 φ", "spin": 1, "S²": 0.76, "highest_filled_level_eV": -4.13, "dipole_D": 0.22, "next_configuration_eV": 0.99, "starts_tried": 7}, {"distance_Å": 0.9, "screening": 0.0109, "electrons": "33 σ, 36 π, 16 δ, 4 φ", "spin": 1, "S²": 0.76, "highest_filled_level_eV": -4.28, "dipole_D": 0.74, "starts_tried": 14}, {"distance_Å": 1.0, "screening": 0.00757, "electrons": "33 σ, 36 π, 16 δ, 4 φ", "spin": 1, "S²": 0.76, "highest_filled_level_eV": -4.1, "dipole_D": 1.21, "next_configuration_eV": 0.63, "starts_tried": 15}, {"distance_Å": 1.1, "screening": 0.00527, "electrons": "34 σ, 36 π, 15 δ, 4 φ", "spin": 1, "S²": 0.79, "highest_filled_level_eV": -4.16, "dipole_D": 1.29, "next_configuration_eV": 0.49, "starts_tried": 17}, {"distance_Å": 1.2, "screening": 0.00367, "electrons": "34 σ, 36 π, 15 δ, 4 φ", "spin": 1, "S²": 0.94, "highest_filled_level_eV": -3.69, "dipole_D": 0.96, "spin_in_other_methods": {"PBE0": 3, "ωB97M-V": 3, "Hartree–Fock": 5, "CCSD(T)": 3}, "next_configuration_eV": 0.02, "starts_tried": 37}, {"distance_Å": 1.3, "screening": 0.00248, "electrons": "35 σ, 36 π, 14 δ, 4 φ", "spin": 1, "S²": 1.76, "highest_filled_level_eV": -4.64, "dipole_D": -0.8, "spin_in_other_methods": {"LDA": 3, "PBE0": 3, "ωB97M-V": 3, "Hartree–Fock": 5, "MP2": 3, "CCSD(T)": 3}, "next_configuration_eV": 0.64, "starts_tried": 33}, {"distance_Å": 1.4, "screening": 0.0016, "electrons": "35 σ, 36 π, 14 δ, 4 φ", "spin": 3, "S²": 3.77, "highest_filled_level_eV": -4.18, "dipole_D": -0.04, "next_configuration_eV": 0.77, "starts_tried": 28}, {"distance_Å": 1.5, "screening": 0.000909, "electrons": "35 σ, 36 π, 14 δ, 4 φ", "spin": 3, "S²": 3.76, "highest_filled_level_eV": -4.77, "dipole_D": 0.93, "next_configuration_eV": 0.62, "starts_tried": 27}, {"distance_Å": 1.6, "screening": 0.000402, "electrons": "35 σ, 36 π, 14 δ, 4 φ", "spin": 3, "S²": 3.77, "highest_filled_level_eV": -4.7, "dipole_D": 1.66, "spin_in_other_methods": {"ωB97M-V": 1, "CCSD(T)": 1}, "next_configuration_eV": 0.59, "starts_tried": 26}, {"distance_Å": 1.8, "screening": -0.000216, "electrons": "35 σ, 36 π, 14 δ, 4 φ", "spin": 3, "S²": 3.79, "highest_filled_level_eV": -4.81, "dipole_D": 2.71, "next_configuration_eV": 0.68, "starts_tried": 28}, {"distance_Å": 2.0, "screening": -0.000481, "electrons": "35 σ, 36 π, 14 δ, 4 φ", "spin": 3, "S²": 3.88, "highest_filled_level_eV": -5.03, "dipole_D": 3.39, "next_configuration_eV": 0.87, "starts_tried": 27}]}, "convergence_with_the_basis": [{"distance_Å": 0.4, "r²SCAN_eV": {"double_zeta": 3078.8, "triple_zeta": 3048.0, "quadruple_zeta": 3043.9}, "triple_over_quadruple_in_%": 0.1}, {"distance_Å": 0.8, "r²SCAN_eV": {"double_zeta": 313.9, "triple_zeta": 308.7, "quadruple_zeta": 307.7}, "triple_over_quadruple_in_%": 0.3}, {"distance_Å": 1.3, "r²SCAN_eV": {"double_zeta": 31.17, "triple_zeta": 30.48, "quadruple_zeta": 30.25}, "triple_over_quadruple_in_%": 0.8}, {"distance_Å": 1.6, "r²SCAN_eV": {"double_zeta": 4.235, "triple_zeta": 4.021, "quadruple_zeta": 3.972}, "triple_over_quadruple_in_%": 1.2}], "against_VASP": {"about": "How close VASP's PAW files can come. These are other runs than those above: r²SCAN without spin and with Fermi smearing of 0.3 eV, for the pair and its atoms, so that both codes treat spin and occupations alike. The values are free energies. VASP had its PBE-made files, a cubic box of 11 Å and the stated cutoff. Its error is against PySCF with all electrons, and includes those of its frozen cores, its overlapping spheres, its cutoff and its box, and that of PySCF's basis. The box's reached 3.5% in tests with Cs, at 3 eV. VASP's error is given as a percentage only where the all-electron repulsion is over 3 eV. A null is a run that didn't converge or finish, as VASP's may not where its spheres overlap far.", "values": [{"distance_Å": 0.9, "all_electrons_eV": 188.9, "VASP_eV": {"P and W at 400 eV": 83.93, "P and W_sv at 400 eV": 129.1, "P_h and W_sv_GW at 900 eV": 173.7}, "error_in_%": {"P and W at 400 eV": -55.6, "P and W_sv at 400 eV": -31.7, "P_h and W_sv_GW at 900 eV": -8.1}}, {"distance_Å": 1.0, "all_electrons_eV": 117.0, "VASP_eV": {"P and W at 400 eV": 60.26, "P and W_sv at 400 eV": 85.69, "P_h and W_sv_GW at 900 eV": 110.4}, "error_in_%": {"P and W at 400 eV": -48.5, "P and W_sv at 400 eV": -26.8, "P_h and W_sv_GW at 900 eV": -5.6}}, {"distance_Å": 1.1, "all_electrons_eV": 72.54, "VASP_eV": {"P and W at 400 eV": 43.07, "P and W_sv at 400 eV": 56.61, "P_h and W_sv_GW at 900 eV": 69.77}, "error_in_%": {"P and W at 400 eV": -40.6, "P and W_sv at 400 eV": -22.0, "P_h and W_sv_GW at 900 eV": -3.8}}, {"distance_Å": 1.2, "all_electrons_eV": 44.94, "VASP_eV": {"P and W at 400 eV": 30.38, "P and W_sv at 400 eV": 36.98, "P_h and W_sv_GW at 900 eV": 43.79}, "error_in_%": {"P and W at 400 eV": -32.4, "P and W_sv at 400 eV": -17.7, "P_h and W_sv_GW at 900 eV": -2.6}}, {"distance_Å": 1.3, "all_electrons_eV": 27.09, "VASP_eV": {"P and W at 400 eV": 20.51, "P and W_sv at 400 eV": 23.33, "P_h and W_sv_GW at 900 eV": 26.67}, "error_in_%": {"P and W at 400 eV": -24.3, "P and W_sv at 400 eV": -13.9, "P_h and W_sv_GW at 900 eV": -1.5}}, {"distance_Å": 1.4, "all_electrons_eV": 14.83, "VASP_eV": {"P and W at 400 eV": 12.25, "P and W_sv at 400 eV": 13.27, "P_h and W_sv_GW at 900 eV": 14.73}, "error_in_%": {"P and W at 400 eV": -17.4, "P and W_sv at 400 eV": -10.5, "P_h and W_sv_GW at 900 eV": -0.7}}, {"distance_Å": 1.5, "all_electrons_eV": 6.385, "VASP_eV": {"P and W at 400 eV": 5.497, "P and W_sv at 400 eV": 5.791, "P_h and W_sv_GW at 900 eV": 6.374}, "error_in_%": {"P and W at 400 eV": -13.9, "P and W_sv at 400 eV": -9.3, "P_h and W_sv_GW at 900 eV": -0.2}}, {"distance_Å": 1.6, "all_electrons_eV": 0.76, "VASP_eV": {"P and W at 400 eV": 0.467, "P and W_sv at 400 eV": 0.533, "P_h and W_sv_GW at 900 eV": 0.766}}, {"distance_Å": 1.8, "all_electrons_eV": -5.036, "VASP_eV": {"P and W at 400 eV": -5.091, "P and W_sv at 400 eV": -5.075, "P_h and W_sv_GW at 900 eV": -5.03}}, {"distance_Å": 2.0, "all_electrons_eV": -6.763, "VASP_eV": {"P and W at 400 eV": -6.778, "P and W_sv at 400 eV": -6.764, "P_h and W_sv_GW at 900 eV": -6.757}}, {"distance_Å": 2.2, "all_electrons_eV": -6.606, "VASP_eV": {"P and W at 400 eV": -6.587, "P and W_sv at 400 eV": -6.591, "P_h and W_sv_GW at 900 eV": -6.597}}]}, "notes_on_the_results": {"doubts": ["At 1.1 Å a coupled-cluster amplitude is over 0.25, so one determinant describes the pair poorly, and MP2 and CCSD(T) are less sure there."]}, "run_times": ["a free atom's levels in PySCF, in r²SCAN and then Hartree–Fock, to choose its frozen core, 2 runs (1 atoms): 3 to 18 s each on 16 vCPUs (AMD EPYC).", "all-electron runs of a free atom in PySCF: a search of its configurations in r²SCAN, and then LDA, PBE0, ωB97M-V, Hartree–Fock, MP2 and CCSD(T), 2 runs (1 atoms): 6 to 309 s each on 16 vCPUs (AMD EPYC).", "all-electron runs of the pair at each distance in PySCF: a search of its configurations in r²SCAN, and then LDA, PBE0, ωB97M-V, Hartree–Fock, MP2 and CCSD(T) (2 atoms): 4,960 s on 32 vCPUs (AMD EPYC).", "a search of the pair's configurations, in all-electron Hartree–Fock in PySCF (2 atoms): 3,955 s on 16 vCPUs (AMD EPYC).", "all-electron runs of a free atom in PySCF, from each high-spin filling of its s and d orbitals: r²SCAN, LDA, PBE0, ωB97M-V, Hartree–Fock, MP2 and CCSD(T) (1 atoms): 292 s on 16 vCPUs (Intel Xeon).", "all-electron r²SCAN single points without spin in PySCF, of the pair and its atoms (2 atoms): 220 s on 16 vCPUs (AMD EPYC)."]}